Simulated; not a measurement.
{"formula": "Mg2InGa", "space_group": "P4/mmm", "property": "relaxed structure and formation energy", "method": {"name": "r²SCAN", "program": "dft", "known_error": "On alloys and other crystals with few anions or none in our tests, it missed measured formation enthalpies by 0.05 eV per atom and volumes by 1.5% on average. Its competing phases and elements may have used any of our builds. Put on one zero, their energies agreed within 0.13 meV per atom in nine of ten, but about one magnetic run in fifty ended in another state."}, "notes": ["A learned potential took the relaxation's first steps, and DFT finished it. No distortion of lower symmetry was looked for, except any that an order of spins or orbitals brings, so the crystal may be unstable against one.", "The hull is built from a list of measured and predicted phases of these elements, in the same method. Most of those were relaxed by a learned potential and then loosely by DFT, which in a few left the potential's cell as it was.", "The states at the Fermi level are averaged over about 0.1 eV.", "The formation energy is relative to hcp Mg, tetragonal In and α-Ga.", "Our list of phases has no other structure of this formula, so none was compared."], "structure": {"cell": {"a": 4.418, "c": 4.223}, "sites": [["Mg", "2e", 0, 0.5, 0.5], ["In", "1a", 0, 0, 0], ["Ga", "1c", 0.5, 0.5, 0]], "relaxed_in": "r²SCAN", "before_relaxation": {"source": "a calculated one from the Alexandria database", "space_group": "P4/mmm", "cell": {"a": 4.529, "c": 4.177}, "sites": [["Mg", "2e", 0, 0.5, 0.5], ["In", "1a", 0, 0, 0], ["Ga", "1c", 0.5, 0.5, 0]]}}, "values": {"formation_energy_eV_per_atom": -0.113, "energy_above_hull_meV_per_atom": 41, "cohesive_energy_eV_per_atom": 2.28, "band_gap_eV": 0.0, "states_at_fermi_level_per_eV_per_atom": 0.33, "unenhanced_sommerfeld_coefficient_mJ_per_K2_per_mol_of_atoms": 0.78, "density_g_per_cm3": 4.7, "volume_Å3_per_atom": 20.61, "magnetic_order": "none", "dimensions_of_bonding": 3, "is_polar": false, "nearest_neighbours_Å": {"Mg–Ga": 3.06, "Mg–In": 3.06}, "neighbours": {"Mg": "4 In at 3.06 Å, 4 Ga at 3.06 Å and 4 Mg at 3.12 Å [cuboctahedron]", "In": "8 Mg at 3.06 Å and 4 Ga at 3.12 Å [cuboctahedron]", "Ga": "8 Mg at 3.06 Å and 4 In at 3.12 Å [cuboctahedron]"}, "lowest_mixture_of_other_formulas": [{"formula": "MgGa", "space_group": "Cmcm", "share_of_atoms": 0.5, "formation_energy_eV_per_atom": -0.173, "structure_is_by_analogy": true}, {"formula": "MgIn", "space_group": "P4/mmm", "share_of_atoms": 0.5, "formation_energy_eV_per_atom": -0.136, "structure_is_from": "the Materials Project"}], "energy_above_that_mixture_meV_per_atom": 41}, "notes_on_the_results": {"notes": ["The relaxed crystal is itself among the listed phases, one from Alexandria.", "No lower state came from starting with parallel or opposed spins."]}, "run_times": {"relaxation_and_ground_state": ["The learned potential PET-MAD, first guess at the structure, which DFT may not use (4 atoms): 12 s on 4 vCPUs (AMD EPYC).", "r²SCAN single point, 9 runs: from 6 s (4 atoms, 384 k-points, light settings) to 21 s (8 atoms, 192 k-points, spin-polarised, light settings) on 4 vCPUs (Intel Xeon), summing to 1.7 min.", "r²SCAN relaxation (4 atoms, 432 k-points, 4 steps): 13 s on 4 vCPUs (Intel Xeon).", "r²SCAN relaxation (4 atoms, 2,592 k-points, 6 steps): 10 s on 16 vCPUs (Intel Xeon).", "r²SCAN single point with band energies (4 atoms, 588 k-points, bands at 249 k-points): 16 s on 4 vCPUs (Intel Xeon).", "Together these used 12 vCPU-minutes."]}}